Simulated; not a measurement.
{"material": "amorphous La₀.₈Sc₀.₂O₁.₅ on monolayer MoS₂", "family": "amorphous insulators on monolayer channels", "design": {"channel": "MoS2", "host": "La", "guest": "Sc", "share": 0.2, "nitrogen": 0}, "what": "one periodic stack of partly crystallised La₀.₈Sc₀.₂O₁.₅ and monolayer MoS₂, with two interfaces", "formula": "La32Mo12Sc8H8O64S24", "method": "A stack is periodic, with one perfect trigonal prismatic sheet of 12 formula units between the two faces of a film of the insulator. The film was melted and quenched alone by the learned potential PET-MAD, with every mass set to 25 u, and four hydrogens on each face, which extra anions balance (two H₂O in an oxide). Restraints kept it within 21 Å, the anions apart, and each hydrogen on an anion near its face. That potential, with D3's dispersion, laid the sheet on the film and set the stack's height. Then r²SCAN+rVV10 relaxed its atoms for up to about eight steps at Γ, and r²SCAN at one other k-point lined up the sheet and the film's middle by the potentials at their atoms. The insulator's edges are medians over 6 cells of the glass alone, which PET-MAD quenched and r²SCAN relaxed. They are from PBE0 with 1/ε∞ of exact exchange, in one snapshot of PET-MAD's zero-point and 300 K vibrations. The sheet is cut from the 2H crystal, as r²SCAN+rVV10 relaxes that. Its edges are the free sheet's in HSE06, each moved as spin–orbit coupling moves r²SCAN's. The code is our DFT code, but for the crystal, the spin–orbit shifts and the glass's ε∞, which are VASP's.", "check_against_measurements": {"summary": "This method failed its check, against 20 barriers for holes by photoemission on MoS₂ and WS₂ of one or more layers. A change of insulator was 1.31 eV off (root mean square), where 0.5 was allowed and predicting no change gives 1.28. The values were 1.0 eV off, and the worst, one each of TiO₂ and ZnO, 2.5 eV. Three changes of channel on silica were 0.95 eV off, against 0.57. Six conduction edges by internal photoemission were from 0.4 eV too low to 1.4 eV too high. These figures are from before hydrogen was tethered to the anions in the melt. The channel's gap, which the barrier for electrons subtracts, is unchecked, as are the density, the permittivity and the bonds.", "properties": {}}, "caveats": ["The barriers rest on the dipoles of the film's faces, which the potential and the assumed amount of hydrogen set, and the standard errors leave that out. The potential feels no long-range field, and nothing keeps a film unpolarised. So a stack's barriers are for the film's middle, between faces whose own can differ by 2 eV. An insulator that is grown on a sheet may meet it quite differently, and its screening of the sheet's gap isn't included.", "A stack has a gap if r²SCAN gives it over 0.3 eV at its one k-point. The others are averaged in, and the mean is unsound if they are the majority.", "By our own rule, a cell is partly crystallised if its cations' strongest Bragg peak is over half a perfect crystal's. Glassy ones have 0.15 to 0.4 of it, and some lie between.", "The hybrid's gaps of these glasses can miss those of real films by about 2 eV either way. Silica's is 9.9 eV against a measured 8.9 (Afanas'ev and Stesmans, 2000).", "The quick quench leaves defects in some films, such as molecules of water, or silicon with under four anions."], "this_stack": {"electron_barrier_ev": 3.762, "hole_barrier_ev": -0.525, "r2scan_gap_at_one_k_point_ev": 0.667}, "mean_of_all_stacks": {"electron_barrier_ev": 3.79, "hole_barrier_ev": -0.552, "percent_with_a_gap": 93.333}, "partly_crystallised": true, "strongest_bragg_peak_of_the_cations": 0.519, "closest_pair_across_without_hydrogen": {"atoms": "S–O", "angstrom": 2.54}, "hydrogens_on_no_anion": 0, "oxygens_with_two_or_more_hydrogens": 0, "quench_ps": 14.4, "structure_from_learned_potential": {"lattice_angstrom": [[11.0, 0.0, 0.0], [-5.5, 9.526, 0.0], [0.0, 0.0, 24.902]], "sites_fractional": [["Mo", 0.1714, 0.6697, 0.0691], ["S", 0.8382, 0.3373, 0.0069], ["S", 0.8399, 0.3375, 0.1309], ["Mo", 0.3387, 0.0029, 0.0699], ["S", 0.0026, 0.6678, 0.0074], ["S", 0.0047, 0.6685, 0.1312], ["Mo", 0.1719, 0.1711, 0.0702], ["S", 0.8385, 0.8363, 0.0073], ["S", 0.8396, 0.8378, 0.1313], ["Mo", 0.3395, 0.5029, 0.0698], ["S", 0.0055, 0.1691, 0.0069], ["S", 0.0042, 0.1705, 0.132], ["Mo", 0.5079, 0.8369, 0.0704], ["S", 0.1731, 0.5046, 0.0066], ["S", 0.1716, 0.504, 0.1308], ["Mo", 0.5045, 0.3377, 0.0697], ["S", 0.1721, 0.0035, 0.0083], ["S", 0.1717, 0.0029, 0.1324], ["Mo", 0.6716, 0.669, 0.0697], ["S", 0.3376, 0.3365, 0.0074], ["S", 0.3381, 0.3371, 0.1331], ["Mo", 0.8387, 0.004, 0.0695], ["S", 0.5059, 0.6702, 0.0074], ["S", 0.5057, 0.6695, 0.1326], ["Mo", 0.6725, 0.1696, 0.0695], ["S", 0.3417, 0.8376, 0.0085], ["S", 0.3385, 0.8355, 0.1321], ["Mo", 0.8365, 0.5025, 0.0699], ["S", 0.5054, 0.1699, 0.0079], ["S", 0.5039, 0.1698, 0.131], ["Mo", 0.0044, 0.835, 0.0697], ["S", 0.6716, 0.5033, 0.0073], ["S", 0.6706, 0.5027, 0.1325], ["Mo", 0.0054, 0.336, 0.0688], ["S", 0.6723, 0.0027, 0.007], ["S", 0.6741, 0.0048, 0.1325], ["La", 0.7174, 0.78, 0.2532], ["La", 0.3099, 0.1825, 0.4375], ["La", 0.5676, 0.7084, 0.6033], ["O", 0.9097, 0.9986, 0.4215], ["O", 0.7954, 0.8998, 0.6094], ["La", 0.9342, 0.9473, 0.5258], ["O", 0.6587, 0.7741, 0.5108], ["La", 0.9352, 0.7241, 0.6332], ["O", 0.147, 0.6744, 0.5393], ["O", 0.7961, 0.4013, 0.5305], ["O", 0.2467, 0.642, 0.7994], ["La", 0.1293, 0.2057, 0.3031], ["O", 0.3032, 0.8471, 0.2705], ["O", 0.544, 0.4665, 0.5714], ["O", 0.3753, 0.8771, 0.4706], ["O", 0.5823, 0.6058, 0.8194], ["La", 0.491, 0.6002, 0.3724], ["La", 0.1247, 0.3868, 0.8151], ["O", 0.7049, 0.856, 0.7347], ["O", 0.149, 0.3645, 0.2457], ["La", 0.7503, 0.0012, 0.3577], ["O", 0.5362, 0.8355, 0.3984], ["O", 0.9707, 0.2664, 0.3445], ["Sc", 0.0999, 0.0535, 0.7519], ["Sc", 0.205, 0.1064, 0.6411], ["O", 0.9286, 0.6102, 0.7214], ["La", 0.6707, 0.3033, 0.4131], ["O", 0.7951, 0.3828, 0.329], ["La", 0.0246, 0.5222, 0.3643], ["La", 0.1657, 0.9738, 0.8756], ["O", 0.0597, 0.1532, 0.6878], ["O", 0.4181, 0.4985, 0.4658], ["O", 0.7336, 0.7765, 0.3456], ["Sc", 0.9553, 0.5726, 0.5015], ["O", 0.6602, 0.2392, 0.2415], ["O", 0.8789, 0.6973, 0.5348], ["O", 0.2858, 0.3144, 0.6268], ["O", 0.8672, 0.5803, 0.43], ["La", 0.0599, 0.7594, 0.2551], ["O", 0.8845, 0.345, 0.8226], ["O", 0.0283, 0.9396, 0.3005], ["O", 0.3267, 0.5135, 0.879], ["O", 0.9589, 0.885, 0.6982], ["O", 0.4196, 0.8698, 0.7203], ["La", 0.6515, 0.5614, 0.4884], ["La", 0.2968, 0.6003, 0.256], ["La", 0.3174, 0.7603, 0.8807], ["O", 0.2678, 0.0753, 0.7141], ["O", 0.6179, 0.1168, 0.5599], ["O", 0.8151, 0.6367, 0.2556], ["La", 0.1924, 0.8026, 0.7463], ["O", 0.7645, 0.1271, 0.6694], ["O", 0.5186, 0.2891, 0.4871], ["O", 0.3302, 0.4212, 0.7469], ["O", 0.3097, 0.9248, 0.8285], ["La", 0.952, 0.8189, 0.3934], ["O", 0.1342, 0.9424, 0.4629], ["O", 0.4385, 0.8352, 0.59], ["La", 0.8285, 0.3718, 0.7282], ["O", 0.6775, 0.3239, 0.6415], ["La", 0.7986, 0.709, 0.7601], ["Sc", 0.3319, 0.3816, 0.5483], ["La", 0.3566, 0.8845, 0.3721], ["O", 0.1521, 0.7788, 0.9138], ["O", 0.6734, 0.6229, 0.673], ["O", 0.5007, 0.5693, 0.278], ["O", 0.3251, 0.5549, 0.5588], ["La", 0.8989, 0.2991, 0.2578], ["O", 0.0542, 0.5496, 0.2656], ["O", 0.0632, 0.4825, 0.4552], ["Sc", 0.8423, 0.99, 0.6805], ["O", 0.5763, 0.4407, 0.3744], ["O", 0.7455, 0.144, 0.4277], ["O", 0.0745, 0.4405, 0.6261], ["La", 0.2643, 0.9204, 0.5419], ["O", 0.0298, 0.8753, 0.7993], ["La", 0.8656, 0.2641, 0.5905], ["O", 0.1673, 0.1815, 0.8164], ["Sc", 0.1827, 0.3843, 0.6808], ["O", 0.0458, 0.385, 0.7349], ["O", 0.1691, 0.7722, 0.6467], ["O", 0.5471, 0.8571, 0.2583], ["O", 0.8758, 0.1251, 0.5233], ["La", 0.4571, 0.6925, 0.7474], ["La", 0.5191, 0.3926, 0.6726], ["La", 0.6336, 0.4266, 0.2854], ["O", 0.4513, 0.1195, 0.3804], ["La", 0.3017, 0.6343, 0.4794], ["O", 0.2802, 0.6097, 0.3497], ["O", 0.3907, 0.1335, 0.6024], ["Sc", 0.5875, 0.2807, 0.5623], ["O", 0.1038, 0.7605, 0.3509], ["O", 0.0911, 0.9537, 0.5889], ["O", 0.3801, 0.2058, 0.8915], ["La", 0.4276, 0.3434, 0.8124], ["La", 0.6243, 0.9718, 0.4939], ["La", 0.013, 0.2418, 0.4447], ["O", 0.212, 0.272, 0.3849], ["O", 0.6129, 0.3831, 0.7563], ["O", 0.352, 0.5996, 0.6664], ["Sc", 0.2328, 0.6439, 0.6134], ["O", 0.178, 0.2229, 0.5068], ["La", 0.5159, 0.0253, 0.6526], ["O", 0.8701, 0.0411, 0.2724], ["H", 0.9572, 0.9664, 0.2884], ["H", 0.6118, 0.1967, 0.2085], ["H", 0.3971, 0.8903, 0.2557], ["H", 0.581, 0.9306, 0.2316], ["H", 0.4458, 0.213, 0.9187], ["H", 0.8294, 0.3363, 0.8542], ["H", 0.3305, 0.4742, 0.9133], ["H", 0.5423, 0.617, 0.8523]]}, "structure_after_r2scan": {"lattice_angstrom": [[11.0, 0.0, 0.0], [-5.5, 9.526, 0.0], [0.0, 0.0, 24.902]], "sites_fractional": [["Mo", 0.1777, 0.6661, 0.0671], ["S", 0.8444, 0.3327, 0.0056], ["S", 0.8445, 0.332, 0.1308], ["Mo", 0.3439, 0.9978, 0.0671], ["S", 0.0118, 0.6664, 0.0043], ["S", 0.0117, 0.6651, 0.1302], ["Mo", 0.1777, 0.1666, 0.0687], ["S", 0.8436, 0.8314, 0.0057], ["S", 0.8455, 0.8326, 0.1312], ["Mo", 0.3444, 0.4991, 0.0686], ["S", 0.0113, 0.1654, 0.0054], ["S", 0.0112, 0.1662, 0.1315], ["Mo", 0.5126, 0.8334, 0.0689], ["S", 0.1778, 0.4986, 0.0051], ["S", 0.1771, 0.4998, 0.1303], ["Mo", 0.5102, 0.3326, 0.0675], ["S", 0.1766, 0.9987, 0.0058], ["S", 0.1783, 0.998, 0.1308], ["Mo", 0.6778, 0.6644, 0.0688], ["S", 0.3434, 0.3331, 0.0053], ["S", 0.3448, 0.3326, 0.1314], ["Mo", 0.8451, 0.9995, 0.0684], ["S", 0.5118, 0.6661, 0.0062], ["S", 0.5114, 0.6663, 0.1318], ["Mo", 0.6781, 0.1649, 0.0683], ["S", 0.3462, 0.8319, 0.0053], ["S", 0.3442, 0.8324, 0.1298], ["Mo", 0.8437, 0.4991, 0.0688], ["S", 0.5125, 0.1657, 0.0052], ["S", 0.5086, 0.1642, 0.129], ["Mo", 0.011, 0.831, 0.0678], ["S", 0.6779, 0.4995, 0.0051], ["S", 0.6758, 0.4966, 0.1314], ["Mo", 0.0111, 0.332, 0.0682], ["S", 0.6785, 0.999, 0.0056], ["S", 0.679, 0.9999, 0.132], ["La", 0.6999, 0.7698, 0.2572], ["La", 0.3056, 0.1916, 0.4328], ["La", 0.5693, 0.7039, 0.6031], ["O", 0.9546, 0.0368, 0.4008], ["O", 0.8026, 0.8898, 0.6125], ["La", 0.9366, 0.9486, 0.5281], ["O", 0.6694, 0.7792, 0.5107], ["La", 0.937, 0.7308, 0.6343], ["O", 0.1477, 0.6817, 0.54], ["O", 0.784, 0.4003, 0.5227], ["O", 0.25, 0.649, 0.8006], ["La", 0.1033, 0.1929, 0.3103], ["O", 0.284, 0.8091, 0.2441], ["O", 0.5458, 0.4697, 0.5712], ["O", 0.3677, 0.8825, 0.467], ["O", 0.5856, 0.6134, 0.8222], ["La", 0.4656, 0.5786, 0.3743], ["La", 0.1282, 0.3897, 0.8144], ["O", 0.7135, 0.8648, 0.7375], ["O", 0.1206, 0.3395, 0.2429], ["La", 0.7358, 0.9864, 0.3612], ["O", 0.5245, 0.8155, 0.4063], ["O", 0.9694, 0.281, 0.347], ["Sc", 0.1024, 0.0598, 0.7535], ["Sc", 0.2094, 0.1114, 0.6433], ["O", 0.9318, 0.6155, 0.7221], ["La", 0.6661, 0.2954, 0.4205], ["O", 0.7829, 0.3769, 0.3329], ["La", 0.019, 0.5275, 0.3656], ["La", 0.1735, 0.9889, 0.8758], ["O", 0.0639, 0.1584, 0.6898], ["O", 0.4157, 0.4975, 0.4686], ["O", 0.7274, 0.7668, 0.3473], ["Sc", 0.9565, 0.579, 0.5013], ["O", 0.6341, 0.2312, 0.2426], ["O", 0.8799, 0.6974, 0.5371], ["O", 0.2858, 0.3173, 0.6264], ["O", 0.8791, 0.5954, 0.4294], ["La", 0.0474, 0.7483, 0.2528], ["O", 0.8898, 0.3508, 0.824], ["O", 0.0118, 0.9333, 0.2886], ["O", 0.3325, 0.5233, 0.8815], ["O", 0.9659, 0.8909, 0.7013], ["O", 0.4241, 0.8746, 0.7215], ["La", 0.6553, 0.5663, 0.4862], ["La", 0.2711, 0.574, 0.2571], ["La", 0.3161, 0.7607, 0.8793], ["O", 0.2726, 0.0837, 0.7179], ["O", 0.614, 0.1219, 0.5597], ["O", 0.7974, 0.6277, 0.2518], ["La", 0.1947, 0.8087, 0.7447], ["O", 0.7645, 0.1259, 0.6661], ["O", 0.4947, 0.2737, 0.4898], ["O", 0.3304, 0.4253, 0.7483], ["O", 0.3128, 0.9289, 0.833], ["La", 0.9596, 0.8267, 0.3909], ["O", 0.1235, 0.9431, 0.4637], ["O", 0.4448, 0.8358, 0.5852], ["La", 0.8321, 0.3761, 0.7277], ["O", 0.6897, 0.3375, 0.64], ["La", 0.8017, 0.7131, 0.7625], ["Sc", 0.3325, 0.3825, 0.5461], ["La", 0.3654, 0.8844, 0.37], ["O", 0.163, 0.7969, 0.9238], ["O", 0.6634, 0.6247, 0.6773], ["O", 0.4884, 0.5625, 0.2771], ["O", 0.3188, 0.5518, 0.5592], ["La", 0.8755, 0.287, 0.2618], ["O", 0.0343, 0.5357, 0.2657], ["O", 0.0622, 0.4861, 0.4561], ["Sc", 0.8469, 0.9937, 0.6814], ["O", 0.5788, 0.443, 0.383], ["O", 0.7399, 0.1337, 0.4294], ["O", 0.0714, 0.4465, 0.6272], ["La", 0.2633, 0.9294, 0.5392], ["O", 0.0344, 0.8822, 0.8026], ["La", 0.861, 0.2689, 0.5897], ["O", 0.1713, 0.1859, 0.8203], ["Sc", 0.1842, 0.3894, 0.6796], ["O", 0.0479, 0.387, 0.7353], ["O", 0.1792, 0.7842, 0.6472], ["O", 0.5385, 0.8764, 0.2838], ["O", 0.8684, 0.1199, 0.5237], ["La", 0.4652, 0.6982, 0.7455], ["La", 0.5197, 0.392, 0.6729], ["La", 0.6234, 0.4204, 0.2931], ["O", 0.4505, 0.1205, 0.3796], ["La", 0.3017, 0.6394, 0.4806], ["O", 0.2699, 0.6144, 0.3478], ["O", 0.3961, 0.1421, 0.6068], ["Sc", 0.5843, 0.2866, 0.5623], ["O", 0.1116, 0.7743, 0.3452], ["O", 0.0953, 0.9619, 0.5905], ["O", 0.3944, 0.2145, 0.8948], ["La", 0.4356, 0.3533, 0.8123], ["La", 0.6132, 0.9635, 0.4985], ["La", 0.0042, 0.2451, 0.4473], ["O", 0.2559, 0.32, 0.374], ["O", 0.6175, 0.3881, 0.7579], ["O", 0.3523, 0.6037, 0.6659], ["Sc", 0.2336, 0.6482, 0.6126], ["O", 0.1737, 0.2267, 0.5037], ["La", 0.5138, 0.0243, 0.6505], ["O", 0.8396, 0.0399, 0.2723], ["H", 0.9443, 0.9632, 0.2774], ["H", 0.5697, 0.1778, 0.2144], ["H", 0.385, 0.8575, 0.2516], ["H", 0.5955, 0.9582, 0.262], ["H", 0.469, 0.2002, 0.9075], ["H", 0.8286, 0.3389, 0.8535], ["H", 0.3374, 0.4793, 0.9142], ["H", 0.5333, 0.6193, 0.8526]]}, "definitions": "The barrier for holes is the channel's valence edge less the insulator's, and that for electrons is the insulator's conduction edge less the channel's. By our own rule, the glass's valence edge passes over one filled level for every 20 anions, which in oxides usually puts it 0.2 to 0.7 eV under the highest, and with nitrogen can put it further. Its conduction edge passes over up to as many empty levels that are spread over fewer than ten atoms.", "run_times": ["r²SCAN and HSE06 on the channel in our DFT code, 2 runs (3 to 12 atoms): 8 to 30 s each on 16 vCPUs (AMD EPYC, Intel Xeon).", "melt, quench and vibrations of the glass with PET-MAD, 6 runs (100 atoms): 1,864 to 2,225 s each on 4 vCPUs (AMD EPYC).", "r²SCAN relaxation of the glass in our DFT code, 6 runs (100 atoms): 293 to 573 s each on 16 vCPUs (AMD EPYC, Intel Xeon).", "levels of the glass in our DFT code, once with HSE06 and twice with dielectric-dependent PBE0, 6 runs (100 atoms): 297 to 589 s each on 16 vCPUs (AMD EPYC, Intel Xeon).", "melt and quench of the film with PET-MAD, 16 runs (112 atoms): 805 to 1,923 s each on 4 vCPUs (AMD EPYC, Intel Xeon).", "relaxation of the sheet on the film with PET-MAD and D3, 16 runs (148 atoms): 328 to 541 s each on 4 vCPUs (AMD EPYC).", "r²SCAN+rVV10 relaxation of the stack in our DFT code, 15 runs (148 atoms): 87 to 281 s each on 16 vCPUs (AMD EPYC, Intel Xeon).", "r²SCAN+rVV10 relaxation of the stack in our DFT code, with no result as it stopped with an error, 2 runs: 368 to 501 s each on 16 vCPUs (AMD EPYC, Intel Xeon)."]}